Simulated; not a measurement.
{"formula": "NiGaRhO4", "space_group": "P4_122", "property": "magnetic ground state among collinear orders", "method": {"name": "r²SCAN+U (U = 2.4 eV on Ni)", "program": "dft", "known_error": "On oxides and halides with a U in our tests, it told rightly whether a magnet has a net moment or is an antiferromagnet in 158 of 184, missed measured ordered moments by 0.3 μB on average, and gave an order to 10 of 11 that really have none. Its competing phases and elements may have used any of our builds. Put on one zero, their energies agreed within 0.13 meV per atom in nine of ten, but about one magnetic run in fifty ended in another state."}, "notes": ["The moments are spins alone, and a site's is that within a sphere whose radius is about 0.4 of its atom's shortest bond.", "A label such as O1 counts that element's sites, in the structure's order.", "In our tests on oxides of divalent Mn or Ni, the gap in r²SCAN with a U was mostly too narrow, by up to 1.8 eV."], "caution": "Some of these results are doubtful; see the notes after them.", "structure": {"cell": {"a": 5.918, "c": 8.356}, "sites": [["Ni", "4a", 0, 0.2412, 0], ["Ga", "4c", 0.2519, 0.2519, 0.375], ["Rh", "4b", 0.5, 0.2446, 0], ["O", "8d", 0.0051, 0.2526, 0.7533], ["O", "8d", 0.2512, 0.4876, 0.9945]], "relaxed_in": "r²SCAN+U (U = 2.4 eV on Ni)", "starting_structure": "a calculated one from the Open Quantum Materials Database"}, "values": {"magnetic_order": "antiferromagnetic", "kind_of_order_is_decided_in_this_method": true, "net_moment_μB_per_formula_unit": 0.0, "site_moments_μB": {"Ni": [1.69, -1.69], "O1": [0.07, -0.07], "O2": [0.03, -0.03]}, "list_of_orders": [{"order": "the ground state's order (spins opposed in none of the Ni–Ni pairs at 2.90 Å, none at 5.06 Å and all at 5.15 Å)", "energy_meV_per_magnetic_atom": -2.9}, {"order": "spins opposed in none of the Ni–Ni pairs at 2.90 Å, none at 5.06 Å and half at 5.15 Å", "energy_meV_per_magnetic_atom": -1.7}, {"order": "spins opposed in half of the Ni–Ni pairs at 2.90 Å, all at 5.06 Å and half at 5.15 Å", "energy_meV_per_magnetic_atom": -0.7}, {"order": "parallel spins", "energy_meV_per_magnetic_atom": 0}, {"order": "spins opposed in all of the Ni–Ni pairs at 2.90 Å, none at 5.06 Å and none at 5.15 Å", "energy_meV_per_magnetic_atom": 1.5}]}, "ground_state": {"method": "r²SCAN+U", "program": "dft", "energy_above_hull_meV_per_atom": 0}, "notes_on_the_results": {"notes": ["By their coarse meshes of k-points, the list's energies can be several meV off.", "Spins are parallel out to 5.06 Å, and opposed in all of the Ni–Ni pairs at 5.15 Å and in all at 5.18 Å. The spins form (110) layers 2.2 Å apart, two up and two down.", "This is the lowest state found from nine collinear starts. The list's distances and energies, per Ni, are from rougher runs with fewer k-points, on the structure relaxed from parallel spins. With the full k-points, and relaxed only where that promised a gain, this state lies 2.9 meV per Ni below parallel spins. Relaxing this order promised next to no gain, so its structure is the one to which the parallel start relaxed. The list leaves out further states, from +2.6 up."]}}